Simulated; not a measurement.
{"formula": "CaLa2CoO6", "space_group": "P-1", "property": "effective masses", "method": {"name": "r²SCAN+U without spin–orbit coupling or phonons, as the bare bands' conductivity masses, averaged over each edge's carriers at 300 K", "program": "The DFT code and BoltzTraP2 26.3.1"}, "notes": ["A carrier's mass is the harmonic mean over directions.", "The distance to the next band is the least at one k-point, among the states within 0.1 eV of the edge.", "A density-of-states mass is that of one band with both spins which would hold as many carriers.", "The moments are held in their order, which a real crystal may have lost at 300 K. Another order, even of nearly the same energy, can halve or double a heavy mass.", "These masses can depend strongly on the U, and with the same U two codes differed by a quarter in one of our tests. Real carriers in such a crystal may hop as small polarons, which are left out.", "Coordinates of k are in the reciprocal axes of the conventional cell.", "The remaining notes are on the crystal's structure and ground state.", "The crystal's structure is within 0.1 Å of space group R-3.", "In our tests on oxides, the gap in r²SCAN with a U missed measured ones by 0.5 eV on average, and was about as often too wide as too narrow.", "r²SCAN+U can choose the wrong magnetic order, or give one to a crystal that really has none.", "With a U, an order of the d orbitals can distort a crystal far more than it really does."], "caution": "Some of these results are doubtful; see the notes after them.", "values": {"electron_mass_mₑ": 12, "electron_masses_by_direction_mₑ": {"at 6° from c": 6.1, "at 24° from a": 18, "at 11° from the normal to the ac plane": 37}, "electron_density_of_states_mass_mₑ": 8.6, "effective_density_of_conduction_states_at_300_K_per_cm3": 6.4e+20, "conduction_bottom_at": "Γ", "distance_to_the_next_conduction_band_of_its_spin_eV": 0.89, "distance_to_the_conduction_bottom_of_the_other_spin_eV": 0.19, "hole_mass_mₑ": 3.2, "hole_masses_by_direction_mₑ": {"at 11° from b": 1.6, "at 20° from [01−1]": 4.0, "normal to the bc plane": 16}, "hole_density_of_states_mass_mₑ": 4.0, "effective_density_of_valence_states_at_300_K_per_cm3": 2e+20, "valence_top_at": "near k = (0.12, 0.03, −0.45)", "distance_to_the_next_valence_band_of_its_spin_eV": 0.03, "distance_to_the_valence_top_of_the_other_spin_eV": 0.09}, "structure": {"cell": {"a": 5.551, "b": 5.563, "c": 5.579, "alpha": 62.19, "beta": 62.28, "gamma": 62.32}, "sites": [["Ca", "1a", 0, 0, 0], ["La", "2i", 0.2567, 0.2565, 0.259], ["Co", "1h", 0.5, 0.5, 0.5], ["O", "2i", 0.1897, 0.7166, 0.3548], ["O", "2i", 0.2851, 0.6431, 0.8128], ["O", "2i", 0.3557, 0.1887, 0.7104]], "relaxed_in": "r²SCAN+U (U = 2.3 eV on Co)", "starting_structure": "a calculated one from the Materials Project"}, "ground_state": {"method": "r²SCAN+U", "program": "dft", "energy_above_hull_meV_per_atom": 43, "magnetic_order": "ferromagnetic", "kind_of_order_is_decided_in_this_method": false}, "notes_on_the_results": {"notes": ["HSE06 puts the valence top at Γ, so the holes' masses may differ from these.", "The remaining notes are on the crystal's structure and ground state.", "The crystal's relaxation began in space group R-3 with 10 atoms in the primitive cell, and didn't keep that symmetry.", "The magnetic order is undecided, since the lowest states are too close to rank with confidence.", "The gap depends on the order: in r²SCAN+U and on the same k-points, another state, with opposed spins and no net moment, has a gap that is 0.06 eV wider."], "on_the_method": {"known_error": "We have no test on magnets or on bands as narrow as its electrons' and holes', whose masses depend strongly on the functional and the U, and whose real carriers often hop as small polarons."}}, "run_times": {"this_property": ["r²SCAN+U single point with band energies, 6 runs (10 atoms, 360 k-points, spin-polarised): from 10 s (bands at 1 k-point) to 72 s (bands at 320 k-points) on 16 vCPUs, summing to 3.3 min.", "BoltzTraP2, band interpolation and Boltzmann transport (10 atoms, 10 bands, 720 irreducible k-points): 20 s on 4 vCPUs (AMD EPYC).", "Together these used 55 vCPU-minutes."]}}